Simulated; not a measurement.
{"formula": "Sr2Au3Al4Sn", "space_group": "P-4m2", "property": "Mössbauer parameters", "of": {"nucleus": "119Sn"}, "method": {"name": "r²SCAN", "program": "dft", "known_error": "In our tests its isomer shifts missed 27 measured ones by 0.12 mm/s on average, and its splittings were typically a quarter off, and too large for tin(II)."}, "notes": ["The parameters are for atoms at rest. Velocities are for the γ ray of 23.87 keV. The splitting has the sign of eQVzz, for the excited level's tabulated quadrupole moment Q of −132 mb (Stone, IAEA, INDC(NDS)-0833, 2021).", "The isomer shift is against CaSnO₃ or SnO₂, from the density at the nucleus by a straight line that is fitted to the measured shifts of 27 sites. How well it ranks similar crystals hasn't been tested.", "Spin–orbit coupling is left out, which can move the gradients at and beside Au and Sn. In our tests it moved some heavy elements' by next to nothing, and Bi's in Bi₂Se₃ by over half."], "structure": {"cell": {"a": 4.478, "c": 10.937}, "sites": [["Sr", "2g", 0, 0.5, 0.2563], ["Au", "1a", 0, 0, 0], ["Au", "2g", 0, 0.5, 0.6229], ["Al", "1c", 0.5, 0.5, 0.5], ["Al", "1d", 0, 0, 0.5], ["Al", "2g", 0, 0.5, 0.8537], ["Sn", "1b", 0.5, 0.5, 0]], "relaxed_in": "r²SCAN", "starting_structure": "a calculated one from the Alexandria database"}, "values": {"sites": {"Sn": {"isomer_shift_mm_per_s": 2.0, "quadrupole_splitting_mm_per_s": 1.37, "Vzz_1e21_V_per_m2": -16.6, "asymmetry": 0, "Vzz_axis": "along c"}}}, "ground_state": {"method": "r²SCAN", "program": "dft", "energy_above_hull_meV_per_atom": 42, "magnetic_order": "none"}, "notes_on_the_results": {"notes": ["By Löwdin's projections, Sn's valence shell holds 1.25 s and 2.80 p electrons, of which the p orbital along the axis of Vzz holds 1.02 electrons, and the two across it 0.89 each on average. These counts move charge from anions to cations, so they compare only between sites with like neighbours, and to about 0.03 electron. In our tests an imbalance of under 0.2 electron followed the gradient poorly. In a few test crystals an s electron was worth about +3.6 mm/s of shift, and a p electron −0.4."]}, "run_times": {"this_property": ["r²SCAN single point with electric field gradients (10 atoms, 1,800 k-points): 20 s on 16 vCPUs (AMD EPYC).", "r²SCAN single point with electric field gradients (10 atoms, 784 k-points): 33 s on 4 vCPUs (AMD EPYC).", "r²SCAN single point (10 atoms, 384 k-points): 37 s on 4 vCPUs (AMD EPYC).", "Together these used 10 vCPU-minutes."]}}